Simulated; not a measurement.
{"formula": "NdRhO3", "space_group": "Pnma", "property": "shifts of the vibrations at Γ with pressure", "method": {"name": "harmonic modes at Γ, from force constants by perturbation theory in r²SCAN, in cells with 2% less and more volume, with the shape and atoms relaxed", "program": "Our DFT code, with our own scripts for the modes and their slopes", "known_error": "In our tests on 14 insulators without moments, half of 62 measured slopes, all under 10 cm⁻¹ per GPa, were met within 0.4, and nine in ten within 1.1."}, "notes": ["A Grüneisen parameter is −d ln ν/d ln V, and a slope is that times the frequency over the bulk modulus, both at zero pressure and 0 K.", "In our tests, two codes' Grüneisen parameters differed by up to 0.15 for lines above 170 cm⁻¹, and mostly by up to 0.4 for those from 90 to 150, and none under 90 was compared. For a line near 90 cm⁻¹ that pressure softens fast, they were −5.9 and −4.4.", "Polar modes are taken at their transverse frequencies.", "Our tests of these vibrations against measurement had no crystal with a partly filled 4f shell in the core.", "The remaining notes are on the crystal's structure and ground state.", "Nd is calculated as trivalent, with its 4f electrons held in the core, so their moment and levels are left out. Its PAW file is pslibrary's, regenerated with an added f projector that was set by agreement with VASP."], "caution": "The crystal's structure or ground state is in some doubt; see the notes after the results.", "values": {"highest_mode_slope_cm-1_per_GPa": 6.4, "highest_mode_gruneisen_parameter": 2.08, "least_gruneisen_parameter_of_modes_from_50_cm-1": 0.26, "modes": [{"frequency_cm-1": 86, "symmetry": "Au", "allowed_in": "neither Raman nor infrared", "gruneisen_parameter": 3.1, "slope_cm-1_per_GPa": 1.3, "kinetic_energy_and_motion": "Nd 70%, Rh 19%"}, {"frequency_cm-1": 102, "symmetry": "Ag", "allowed_in": "Raman", "gruneisen_parameter": 0.9, "slope_cm-1_per_GPa": 0.4, "kinetic_energy_and_motion": "Nd 93%"}, {"frequency_cm-1": 102, "symmetry": "B2g", "allowed_in": "Raman", "gruneisen_parameter": 1.7, "slope_cm-1_per_GPa": 0.8, "kinetic_energy_and_motion": "Nd 96%"}, {"frequency_cm-1": 117, "symmetry": "B3u", "allowed_in": "infrared", "gruneisen_parameter": 1.2, "slope_cm-1_per_GPa": 0.7, "kinetic_energy_and_motion": "Nd 76%, Rh 18%"}, {"frequency_cm-1": 133, "symmetry": "B1u", "allowed_in": "infrared", "gruneisen_parameter": 1.2, "slope_cm-1_per_GPa": 0.8, "kinetic_energy_and_motion": "Nd 71%, Rh 23%"}, {"frequency_cm-1": 140, "symmetry": "Au", "allowed_in": "neither Raman nor infrared", "gruneisen_parameter": 0.8, "slope_cm-1_per_GPa": 0.6, "kinetic_energy_and_motion": "Rh 59%, Nd 26%"}, {"frequency_cm-1": 141, "symmetry": "B3g", "allowed_in": "Raman", "gruneisen_parameter": 2.1, "slope_cm-1_per_GPa": 1.5, "kinetic_energy_and_motion": "Nd 98%"}, {"frequency_cm-1": 148, "symmetry": "Ag", "allowed_in": "Raman", "gruneisen_parameter": 1.6, "slope_cm-1_per_GPa": 1.2, "kinetic_energy_and_motion": "Nd 95%"}, {"frequency_cm-1": 149, "symmetry": "B1g", "allowed_in": "Raman", "gruneisen_parameter": 3.1, "slope_cm-1_per_GPa": 2.3, "kinetic_energy_and_motion": "Nd 75%, O 25%"}, {"frequency_cm-1": 153, "symmetry": "B2u", "allowed_in": "infrared", "gruneisen_parameter": 1.1, "slope_cm-1_per_GPa": 0.8, "kinetic_energy_and_motion": "Rh 77%, O 22%"}, {"frequency_cm-1": 154, "symmetry": "B1u", "allowed_in": "infrared", "gruneisen_parameter": 1.4, "slope_cm-1_per_GPa": 1.1, "kinetic_energy_and_motion": "Nd 50%, Rh 40%"}, {"frequency_cm-1": 161, "symmetry": "B2u", "allowed_in": "infrared", "gruneisen_parameter": 1.6, "slope_cm-1_per_GPa": 1.3, "kinetic_energy_and_motion": "Nd 47%, Rh 44%"}, {"frequency_cm-1": 167, "symmetry": "Au", "allowed_in": "neither Raman nor infrared", "gruneisen_parameter": 0.4, "slope_cm-1_per_GPa": 0.4, "kinetic_energy_and_motion": "Rh 84%, O 16%"}, {"frequency_cm-1": 170, "symmetry": "B3u", "allowed_in": "infrared", "gruneisen_parameter": 1.22, "slope_cm-1_per_GPa": 1.0, "kinetic_energy_and_motion": "Rh 49%, Nd 43%"}, {"frequency_cm-1": 172, "symmetry": "B2g", "allowed_in": "Raman", "gruneisen_parameter": 1.2, "slope_cm-1_per_GPa": 1.0, "kinetic_energy_and_motion": "Nd 97%"}, {"frequency_cm-1": 222, "symmetry": "B3u", "allowed_in": "infrared", "gruneisen_parameter": 1.86, "slope_cm-1_per_GPa": 2.1, "kinetic_energy_and_motion": "Rh 87%"}, {"frequency_cm-1": 244, "symmetry": "Au", "allowed_in": "neither Raman nor infrared", "gruneisen_parameter": 1.78, "slope_cm-1_per_GPa": 2.2, "kinetic_energy_and_motion": "O 84%"}, {"frequency_cm-1": 246, "symmetry": "B1u", "allowed_in": "infrared", "gruneisen_parameter": 1.78, "slope_cm-1_per_GPa": 2.2, "kinetic_energy_and_motion": "Rh 86%"}, {"frequency_cm-1": 250, "symmetry": "B3u", "allowed_in": "infrared", "gruneisen_parameter": 1.37, "slope_cm-1_per_GPa": 1.7, "kinetic_energy_and_motion": "Rh 63%, Nd 27%"}, {"frequency_cm-1": 251, "symmetry": "B1g", "allowed_in": "Raman", "gruneisen_parameter": 1.99, "slope_cm-1_per_GPa": 2.5, "kinetic_energy_and_motion": "O 81%, Nd 19%"}, {"frequency_cm-1": 251, "symmetry": "B2u", "allowed_in": "infrared", "gruneisen_parameter": 1.13, "slope_cm-1_per_GPa": 1.4, "kinetic_energy_and_motion": "Rh 96%"}, {"frequency_cm-1": 257, "symmetry": "Ag", "allowed_in": "Raman", "gruneisen_parameter": 2.1, "slope_cm-1_per_GPa": 2.7, "kinetic_energy_and_motion": "O 97%"}, {"frequency_cm-1": 262, "symmetry": "B3g", "allowed_in": "Raman", "gruneisen_parameter": 1.82, "slope_cm-1_per_GPa": 2.4, "kinetic_energy_and_motion": "O 99%"}, {"frequency_cm-1": 263, "symmetry": "B2u", "allowed_in": "infrared", "gruneisen_parameter": 2.0, "slope_cm-1_per_GPa": 2.6, "kinetic_energy_and_motion": "O 88%"}, {"frequency_cm-1": 266, "symmetry": "Au", "allowed_in": "neither Raman nor infrared", "gruneisen_parameter": 1.51, "slope_cm-1_per_GPa": 2.0, "kinetic_energy_and_motion": "Rh 85%"}, {"frequency_cm-1": 269, "symmetry": "B1u", "allowed_in": "infrared", "gruneisen_parameter": 1.66, "slope_cm-1_per_GPa": 2.2, "kinetic_energy_and_motion": "O 95%"}, {"frequency_cm-1": 278, "symmetry": "B1u", "allowed_in": "infrared", "gruneisen_parameter": 1.26, "slope_cm-1_per_GPa": 1.8, "kinetic_energy_and_motion": "Rh 76%, Nd 17%"}, {"frequency_cm-1": 296, "symmetry": "B2g", "allowed_in": "Raman", "gruneisen_parameter": 1.24, "slope_cm-1_per_GPa": 1.8, "kinetic_energy_and_motion": "O 99%"}, {"frequency_cm-1": 318, "symmetry": "B3u", "allowed_in": "infrared", "gruneisen_parameter": 1.71, "slope_cm-1_per_GPa": 2.7, "kinetic_energy_and_motion": "O 94%"}, {"frequency_cm-1": 320, "symmetry": "Ag", "allowed_in": "Raman", "gruneisen_parameter": 0.26, "slope_cm-1_per_GPa": 0.4, "kinetic_energy_and_motion": "O 96%"}, {"frequency_cm-1": 372, "symmetry": "B2g", "allowed_in": "Raman", "gruneisen_parameter": 0.65, "slope_cm-1_per_GPa": 1.2, "kinetic_energy_and_motion": "O 97%"}, {"frequency_cm-1": 380, "symmetry": "B3u", "allowed_in": "infrared", "gruneisen_parameter": 0.67, "slope_cm-1_per_GPa": 1.3, "kinetic_energy_and_motion": "O 89%"}, {"frequency_cm-1": 408, "symmetry": "Ag", "allowed_in": "Raman", "gruneisen_parameter": 1.28, "slope_cm-1_per_GPa": 2.6, "kinetic_energy_and_motion": "O 97%"}, {"frequency_cm-1": 408, "symmetry": "B1u", "allowed_in": "infrared", "gruneisen_parameter": 0.54, "slope_cm-1_per_GPa": 1.1, "kinetic_energy_and_motion": "O 90%"}, {"frequency_cm-1": 413, "symmetry": "B1g", "allowed_in": "Raman", "gruneisen_parameter": 1.24, "slope_cm-1_per_GPa": 2.6, "kinetic_energy_and_motion": "O 94%"}, {"frequency_cm-1": 452, "symmetry": "B2g", "allowed_in": "Raman", "gruneisen_parameter": 1.27, "slope_cm-1_per_GPa": 2.9, "kinetic_energy_and_motion": "O 97%"}, {"frequency_cm-1": 457, "symmetry": "B3g", "allowed_in": "Raman", "gruneisen_parameter": 1.26, "slope_cm-1_per_GPa": 2.9, "kinetic_energy_and_motion": "O 99%"}, {"frequency_cm-1": 458, "symmetry": "Ag", "allowed_in": "Raman", "gruneisen_parameter": 1.19, "slope_cm-1_per_GPa": 2.7, "kinetic_energy_and_motion": "O 99%"}, {"frequency_cm-1": 477, "symmetry": "B2u", "allowed_in": "infrared", "gruneisen_parameter": 1.67, "slope_cm-1_per_GPa": 4.0, "kinetic_energy_and_motion": "O 94%; stretches Rh–O"}, {"frequency_cm-1": 483, "symmetry": "Au", "allowed_in": "neither Raman nor infrared", "gruneisen_parameter": 1.14, "slope_cm-1_per_GPa": 2.8, "kinetic_energy_and_motion": "O 90%"}, {"frequency_cm-1": 484, "symmetry": "B3u", "allowed_in": "infrared", "gruneisen_parameter": 1.84, "slope_cm-1_per_GPa": 4.5, "kinetic_energy_and_motion": "O 91%; stretches Rh–O"}, {"frequency_cm-1": 497, "symmetry": "B1u", "allowed_in": "infrared", "gruneisen_parameter": 1.77, "slope_cm-1_per_GPa": 4.4, "kinetic_energy_and_motion": "O 94%; stretches Rh–O"}, {"frequency_cm-1": 502, "symmetry": "B2g", "allowed_in": "Raman", "gruneisen_parameter": 1.05, "slope_cm-1_per_GPa": 2.7, "kinetic_energy_and_motion": "O 100%"}, {"frequency_cm-1": 506, "symmetry": "Au", "allowed_in": "neither Raman nor infrared", "gruneisen_parameter": 2.43, "slope_cm-1_per_GPa": 6.2, "kinetic_energy_and_motion": "O 87%; stretches Rh–O"}, {"frequency_cm-1": 515, "symmetry": "B3u", "allowed_in": "infrared", "gruneisen_parameter": 1.35, "slope_cm-1_per_GPa": 3.5, "kinetic_energy_and_motion": "O 87%"}, {"frequency_cm-1": 517, "symmetry": "B1u", "allowed_in": "infrared", "gruneisen_parameter": 1.05, "slope_cm-1_per_GPa": 2.7, "kinetic_energy_and_motion": "O 84%, Rh 16%"}, {"frequency_cm-1": 524, "symmetry": "B2u", "allowed_in": "infrared", "gruneisen_parameter": 2.17, "slope_cm-1_per_GPa": 5.7, "kinetic_energy_and_motion": "O 87%; stretches Rh–O"}, {"frequency_cm-1": 542, "symmetry": "B1u", "allowed_in": "infrared", "gruneisen_parameter": 1.67, "slope_cm-1_per_GPa": 4.5, "kinetic_energy_and_motion": "O 93%; stretches Rh–O"}, {"frequency_cm-1": 557, "symmetry": "Au", "allowed_in": "neither Raman nor infrared", "gruneisen_parameter": 2.52, "slope_cm-1_per_GPa": 7.0, "kinetic_energy_and_motion": "O 84%, Rh 16%; stretches Rh–O"}, {"frequency_cm-1": 561, "symmetry": "B2u", "allowed_in": "infrared", "gruneisen_parameter": 2.35, "slope_cm-1_per_GPa": 6.6, "kinetic_energy_and_motion": "O 81%, Rh 19%; stretches Rh–O"}, {"frequency_cm-1": 563, "symmetry": "B3u", "allowed_in": "infrared", "gruneisen_parameter": 1.44, "slope_cm-1_per_GPa": 4.1, "kinetic_energy_and_motion": "O 87%; stretches Rh–O"}, {"frequency_cm-1": 565, "symmetry": "B1g", "allowed_in": "Raman", "gruneisen_parameter": 2.02, "slope_cm-1_per_GPa": 5.7, "kinetic_energy_and_motion": "O 100%; stretches Rh–O"}, {"frequency_cm-1": 567, "symmetry": "Ag", "allowed_in": "Raman", "gruneisen_parameter": 1.98, "slope_cm-1_per_GPa": 5.6, "kinetic_energy_and_motion": "O 100%; stretches Rh–O"}, {"frequency_cm-1": 567, "symmetry": "B3g", "allowed_in": "Raman", "gruneisen_parameter": 1.95, "slope_cm-1_per_GPa": 5.5, "kinetic_energy_and_motion": "O 100%; stretches Rh–O"}, {"frequency_cm-1": 573, "symmetry": "B2g", "allowed_in": "Raman", "gruneisen_parameter": 1.86, "slope_cm-1_per_GPa": 5.3, "kinetic_energy_and_motion": "O 100%; stretches Rh–O"}, {"frequency_cm-1": 612, "symmetry": "B3g", "allowed_in": "Raman", "gruneisen_parameter": 2.13, "slope_cm-1_per_GPa": 6.5, "kinetic_energy_and_motion": "O 100%; stretches Rh–O"}, {"frequency_cm-1": 617, "symmetry": "B1g", "allowed_in": "Raman", "gruneisen_parameter": 2.08, "slope_cm-1_per_GPa": 6.4, "kinetic_energy_and_motion": "O 100%; stretches Rh–O"}], "bulk_modulus_GPa": 199, "percent_change_of_axes_for_1_percent_of_volume": {"a": 0.21, "b": 0.32, "c": 0.48}}, "structure": {"cell": {"a": 5.825, "b": 7.792, "c": 5.367}, "sites": [["Nd", "4c", 0.0759, 0.25, 0.4755], ["Rh", "4a", 0, 0, 0], ["O", "4c", 0.4667, 0.25, 0.6086], ["O", "8d", 0.1965, 0.5525, 0.6859]], "relaxed_in": "r²SCAN", "starting_structure": "a measured one from the Crystallography Open Database"}, "ground_state": {"method": "r²SCAN", "program": "our DFT code", "energy_above_hull_meV_per_atom": 0, "magnetic_order_without_4f_moments": "none"}, "notes_on_the_results": {"notes": ["A separate calculation of its harmonic spectrum, by frozen waves, found no imaginary mode at its own wavevectors.", "The remaining notes are on the crystal's structure and ground state.", "In our tests on compounds of Rh, Ir, Pd, Pt or Au with oxygen or a halogen, so narrow a gap in r²SCAN was typically 45 to 65% narrower than HSE06's, which may itself be too wide."]}, "run_times": {"this_property": ["Our DFT code, r²SCAN relaxation in a fixed cell, 6 runs (20 atoms, 160 k-points): from 16 s (2 steps) to 23 s (4 steps) on 16 vCPUs (AMD EPYC), summing to 1.8 min.", "Our DFT code, r²SCAN DFPT Γ-point phonons with their ground state, 3 runs (20 atoms, 96 k-points): 13 min each on 16 vCPUs (Intel Xeon), summing to 39 min.", "Together these used 11 vCPU-hours."]}}